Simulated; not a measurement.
{"formula": "MgNb4S8", "space_group": "P6_3/mmc", "property": "electric field gradients and quadrupole couplings", "method": {"name": "r²SCAN", "program": "dft", "known_error": "In our tests on 74 crystals, none a known magnet or with a U, 83 quadrupole couplings lay typically 10% from the measured ones, but small ones can be far off, and in four salts with nearly degenerate d orbitals Fe's Mössbauer splittings were mostly 1.6 to 3 times too large."}, "notes": ["The gradients are for atoms at rest. Vzz is the tensor's principal value of largest size. A coupling is the size of eQVzz/h, for the isotope's tabulated quadrupole moment Q (Stone, IAEA, INDC(NDS)-0833, 2021). A site's number counts its element's sites in the structure's order.", "The gradients are those of the magnetic state, whose order, uneven filling of the orbitals or slight distortion can give a site a gradient or an asymmetry that the structure's symmetry forbids. Where it makes a site's atoms differ, the largest is given. An NQR line leaves out the hyperfine field of that order, which would split it."], "caution": "Some of these results are doubtful; see the notes after them.", "structure": {"cell": {"a": 6.719, "c": 12.858}, "sites": [["Mg", "2a", 0, 0, 0], ["Nb", "2b", 0, 0, 0.25], ["Nb", "6h", 0.4935, 0.987, 0.25], ["S", "4f", "1/3", "2/3", 0.1265], ["S", "12k", 0.1679, 0.3358, 0.6297]], "relaxed_in": "r²SCAN", "starting_structure": "a guess, made by putting other elements into another crystal's structure, and relaxing or resizing it with learned potentials"}, "values": {"sites": {"Mg": {"Vzz_1e21_V_per_m2": -0.76, "asymmetry": 0.0, "isotope": "25Mg", "quadrupole_coupling_size_MHz": 3.66, "highest_NQR_line_MHz": 1.1}, "Nb1": {"Vzz_1e21_V_per_m2": -4.67, "asymmetry": 0.0, "Vzz_axis": "along c", "isotope": "93Nb", "quadrupole_coupling_size_MHz": 36.2, "highest_NQR_line_MHz": 6.03}, "Nb2": {"Vzz_1e21_V_per_m2": -4.45, "asymmetry": 0.48, "Vzz_axis": "along c", "isotope": "93Nb", "quadrupole_coupling_size_MHz": 34.4, "highest_NQR_line_MHz": 5.63}, "S1": {"Vzz_1e21_V_per_m2": -2.42, "asymmetry": 0.0, "isotope": "33S", "quadrupole_coupling_size_MHz": 4.06, "highest_NQR_line_MHz": 2.03}, "S2": {"Vzz_1e21_V_per_m2": -3.04, "asymmetry": 0.34, "isotope": "33S", "quadrupole_coupling_size_MHz": 5.09, "highest_NQR_line_MHz": 2.6}}}, "ground_state": {"method": "r²SCAN", "program": "dft", "energy_above_hull_meV_per_atom": 0, "magnetic_order": "ferromagnetic", "kind_of_order_is_decided_in_this_method": false}, "notes_on_the_results": {"notes": ["By Löwdin's projections, Nb1's d orbitals hold 4.14 electrons, and dxy + dx²−y² − (dxz + dyz)/2 − dz² is −0.05, with z along the axis of Vzz; Nb2's d orbitals hold 4.08 electrons, and dxy + dx²−y² − (dxz + dyz)/2 − dz² is +0.04, with z along the axis of Vzz. These counts move charge from anions to cations, so they compare only between sites with like neighbours, and to about 0.03 electron. A positive imbalance makes Vzz more positive, but uneven p orbitals, which aren't counted, often outweigh it.", "At Mg, S1 and S2, a coarser mesh of k-points may change the gradient by up to a quarter, or by 0.04 × 10²¹ V/m² where it is small.", "The remaining notes are on the crystal's structure and ground state.", "The magnetic order is undecided, since the lowest states are too close to rank with confidence. DFT often gives a metal weak moments that the real one lacks, so this one's may not be real."]}, "run_times": {"this_property": ["r²SCAN single point with electric field gradients, 2 runs (26 atoms, spin-polarised): 37 s (144 k-points) and 52 s (256 k-points) on 16 vCPUs (AMD EPYC).", "r²SCAN single point (26 atoms, 256 k-points, spin-polarised): 48 s on 16 vCPUs (AMD EPYC).", "Together these used 37 vCPU-minutes."]}}